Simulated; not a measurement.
{"formula": "MnPS", "space_group": "Pmn2_1", "property": "magnetocrystalline anisotropy and orbital moments", "method": {"name": "r²SCAN with spin–orbit coupling, in the projected form, by second variation, summed by tetrahedra, without the spins' canting", "program": "dft", "known_error": "On 20 ferromagnetic metals in our tests, given their measured structures and orders, it had the measured easy direction for 16 and the anisotropy constant within a factor of two for 10, but another order can reverse its sign. r²SCAN has no unique form for spins that can tilt. On 60 random magnets with small cells, in the DFT code but with smearing, older PAW data and coarser k-meshes, the spin–orbit part in its multicollinear form, which we trust less, differed from the projected form's by a median of 21%, and had the other sign for 6."}, "notes": ["These values belong to the calculated collinear order, which may well not be the real one, and another order would have others.", "The anisotropy is for 0 K, and includes the dipolar energy. We haven't tested the orbital moments against measurements.", "The remaining notes are on the crystal's structure and ground state.", "r²SCAN can give a metal moments that are too large, or that the real one lacks, and can choose the wrong order.", "r²SCAN's large moments on Mn made several metals' volumes over 5% too large in our tests."], "caution": "The crystal's structure or ground state is in some doubt; see the notes after the results.", "values": {"anisotropy_constant_MJ_per_m3": 0.28, "anisotropy_energy_meV_per_magnetic_atom": 0.091, "easy_axis": "c", "hard_axis": "b", "direction_is_clear_of_the_k_point_error": true, "orbital_moments_μB": {"spins along c": {"Mn": 0.007}, "spins along a": {"Mn": 0.006}}}, "structure": {"cell": {"a": 3.598, "b": 4.841, "c": 5.994}, "sites": [["Mn", "2a", 0, 0.2552, 0], ["P", "2a", 0, 0.4274, 0.3893], ["S", "2a", 0, 0.0785, 0.6069]], "relaxed_in": "r²SCAN", "starting_structure": "a calculated one from the Alexandria database"}, "ground_state": {"method": "r²SCAN", "program": "dft", "energy_above_hull_meV_per_atom": 210, "magnetic_order": "antiferromagnetic", "kind_of_order_is_decided_in_this_method": false}, "notes_on_the_results": {"notes": ["In the calculated order, spins are parallel out to 4.22 Å, and opposed in all of the Mn–Mn pairs at 4.28 Å and in all at 4.84 Å. The real crystal's pattern can be another.", "Spin–orbit coupling is added to the collinear state by second variation. In r²SCAN the spin moments within atomic spheres are Mn ±3.72, P ±0.14 μB.", "The easiest direction is c. Spins along a cost 0.091 meV per magnetic atom more, and along b, the hardest, 0.106. The barrier between the first two is K = 0.278 MJ/m³, to within about 0.004 from the k-points and how they are summed.", "In meV per magnetic atom, the energy along a less that along c is made of +0.132 from spin–orbit coupling in second variation with smearing, −0.001 from removing the smearing and −0.041 from the dipolar fields between the atoms (without a sample's shape). Half the change in each element's spin–orbit energy is Mn +0.111, P +0.006, S +0.016. That splits what two elements cause together equally between them, and would add up to the first part if second order were exact.", "Orbital moments are means over a site's atoms, projected on orthogonalised (Löwdin) atomic orbitals, in second variation, and positive where parallel to the atom's spin.", "The dipolar part is summed over the spin density of the run without spin–orbit coupling. It leaves out each atom's field on itself, taking an atom to be all the points that lie nearest to it.", "In its projected form, r²SCAN sees the spin density only along the direction that is being tested, so a tilt of the spins away from that direction has no exchange field. Symmetry lets the spins cant when they lie along some of these directions. The projected form leaves out the energy of that canting, which can exceed the whole anisotropy, and reverse its sign.", "The finest k-mesh has 1,728 points. The directions' energies are summed on it by tetrahedra, which have no smearing but converge more slowly with the k-mesh. The density, the spin and orbital moments and the elements' shares have a Gaussian smearing of 0.1 eV. The PAW data and the cutoff, of 528 eV, are the defaults of the DFT code.", "The remaining notes are on the crystal's structure and ground state.", "The crystal's relaxation moved far from the starting structure.", "The magnetic order is undecided, since the lowest states are too close to rank with confidence."]}, "run_times": {"this_property": ["r²SCAN single point (12 atoms, 216 k-points, spin-polarised): 22 s on 4 vCPUs (Intel Xeon).", "NumPy and SciPy, dipolar sum over the spin density: 4 s on 4 vCPUs (Intel Xeon).", "r²SCAN single point with force-theorem magnetic anisotropy, continued from the converged state (12 atoms, 216 k-points, 1,728-point k-mesh for the non-self-consistent bands, spin-polarised): 6.0 min on 4 vCPUs (Intel Xeon).", "Together these used 26 vCPU-minutes."]}}